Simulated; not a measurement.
{"formula": "K2NaNpF6", "space_group": "P2_1/c", "property": "orbital make-up of the electronic states", "method": {"name": "r²SCAN+U (U = 1 eV on Np), with Löwdin's projections of the states", "program": "dft", "known_error": "We haven't tested it with a U on an f shell, and without a U another choice of orbitals often changes a share by 10 to 60% of itself, and typically moves a centre by 0.1 eV, or by 0.3 for an early metal's d and 0.7 for a metal's p."}, "notes": ["The DFT code projects the states on free atoms' orbitals, made orthogonal by Löwdin's method, and our own script averages over energy, so counts and shares are approximate.", "A shell's centre is the mean energy of the middle 80% of its filled states, over all its element's atoms, and its marks are the means around their 10% and 90% points. Its count includes its share of the bonds, so a formally empty shell has one too.", "What a shell has below the lowest energy that is counted, as in the 2s bands of N, O and F, is left out, so its count can be short.", "Energies are from the valence-band top, and states are counted down to −12 eV, or −17 for K 3p. A shell may have gaps between its marks, so its centre is a mean and needn't be a level. Weight in a distant band can pull a mark far out, and the centre too.", "The U lowers the filled states of the shell that it acts on and raises the empty ones, so these figures depend on its size.", "In reality the 5f states of Np are much changed by spin–orbit coupling and by correlation, which are left out, so their figures are only a rough guide.", "The shares of the highest filled and the lowest empty state are means over any states that are degenerate with them. Those within 0.3 eV can differ, since a flatter band nearby can outweigh that state.", "The d shell of Np is wide enough to take in part of the neighbours' states, so its weight in the filled states can be too high.", "The remaining notes are on the crystal's structure and ground state.", "The ground state's moments on neptunium are the spins alone, without the orbital moments that spin–orbit coupling brings. The real moments on neptunium, and their order, may be quite different, or they may vanish.", "With spin–orbit coupling a gap in r²SCAN+U is usually too narrow, so it needn't be nearer the real one than the gap without.", "r²SCAN+U can choose the wrong magnetic order, or give one to a crystal that really has none."], "caution": "Some of these results are doubtful; see the notes after them.", "values": {"filled_shells": {"K 3p": {"electrons_per_atom": 6.0, "centre_eV": -14.42, "lower_mark_eV": -14.5, "upper_mark_eV": -14.4}, "Np 6d": {"electrons_per_atom": 0.9, "centre_eV": -6.2, "lower_mark_eV": -6.6, "upper_mark_eV": -5.8}, "Np 5f": {"electrons_per_atom": 4.2, "centre_eV": -0.27, "lower_mark_eV": -2.9, "upper_mark_eV": 0.0}, "F 2p": {"electrons_per_atom": 5.6, "centre_eV": -5.67, "lower_mark_eV": -6.4, "upper_mark_eV": -5.2}}, "shares_within_0.3_eV_of_the_valence_band_top_percent": {"Np 5f": 95, "F 2p": 5, "the rest": 1}, "shares_within_0.3_eV_of_the_conduction_band_bottom_percent": {"Np 6d": 3, "F 2p": 1, "the rest": 96}, "shares_of_the_highest_filled_state_percent": {"Np 5f": 94, "F 2p": 6, "the rest": 1}, "shares_of_the_lowest_empty_state_percent": {"Np 6d": 2, "the rest": 97}, "other_spins_edge_below_the_valence_band_top_eV": 5.02, "other_spins_edge_above_the_conduction_band_bottom_eV": 0.16, "top_and_bottom_have_opposite_spins": false}, "structure": {"cell": {"a": 6.149, "b": 6.448, "c": 10.701, "beta": 124.69}, "sites": [["K", "4e", 0.2389, 0.0536, 0.7554], ["Na", "2a", 0, 0, 0], ["Np", "2d", 0.5, 0, 0.5], ["F", "4e", 0.1453, 0.2053, 0.4416], ["F", "4e", 0.2538, 0.7028, 0.4513], ["F", "4e", 0.3507, 0.0467, 0.2493]], "relaxed_in": "r²SCAN+U (U = 1 eV on Np)", "starting_structure": "a calculated one from the Alexandria database"}, "ground_state": {"method": "r²SCAN+U", "program": "dft", "energy_above_hull_meV_per_atom": 67, "magnetic_order": "ferromagnetic", "kind_of_order_is_decided_in_this_method": false}, "notes_on_the_results": {"notes": ["The highest energy at which K 3p holds most of the states is −14.34 eV, and the next band begins 7.55 eV above that.", "The rest of the states lies in shells that aren't named, such as most elements' outer s, or in no orbital, as between the atoms. At the conduction-band bottom it is so large that the named shells are a poor description. Most metals' empty p shells aren't projected on, so their neighbours' counts and shares take in part of that weight.", "The remaining notes are on the crystal's structure and ground state.", "The magnetic order is undecided, since the lowest states are too close to rank with confidence.", "The gap depends on the order: in r²SCAN+U and on the same k-points, another state, with opposed spins and no net moment, has a gap that is 0.08 eV wider.", "The electrons with a U may settle in several states, and this is the lowest that a search found in this cell."]}, "run_times": {"this_property": ["r²SCAN+U single point with density of states (20 atoms, 48 k-points, 567-point k-mesh for the density of states, spin-polarised): 2.0 min on 16 vCPUs (Intel Xeon)."]}}